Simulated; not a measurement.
{"material": "amorphous Sc₀.₆Mg₀.₄O₁.₃ on InGaSb₂", "family": "amorphous insulators on silicon, germanium and other cubic channels", "design": {"channel": "InGaSb2", "host": "Sc", "guest": "Mg", "share": 0.4, "nitrogen": 0}, "what": "one cell of amorphous Sc₀.₆Mg₀.₄O₁.₃", "formula": "Mg20Sc30O65", "method": "Quenched from the melt with the learned potential PET-MAD, which also gave the vibrations, and relaxed with its cell in r²SCAN (our DFT code). The gap with vibrations is from one snapshot, so its difference from the gap at rest is noisy. A gap is at Γ. It passes over one filled level for every 20 anions, and up to as many empty ones that are spread over fewer than ten atoms. The optical permittivity is from r²SCAN in VASP.", "check_against_measurements": {"summary": "This method failed its check, against internal photoemission from one group on 12 channels and photoemission from seven groups on silicon. Between channels, a change in the insulator's conduction edge over the channel's valence edge was 0.68 eV off (root mean square), where 0.5 was allowed and predicting no change gives 0.70. A change of insulator was 0.69 eV off for electrons, against 0.64, and 0.87 for holes, against 0.92. Without silica, both were about twice as far off as predicting no change. Against internal photoemission, the conduction edges of insulators other than silica lay 0.5 eV too low on silicon, on average, and 0.5 eV too high on germanium. Barriers for holes were 0.7 eV too high on average, and Al₂O₃'s and HfO₂'s on silicon 0.9 to 2.3 eV too high. Nine of the alloy channels weren't compared, SiGe among them. The channel's gap, which the barrier for electrons subtracts, is unchecked, as are the density, the permittivity and the bonds.", "properties": {}}, "caveats": ["By our own rule, a cell is partly crystallised if its cations' strongest Bragg peak is over half a perfect crystal's. Glassy ones have 0.15 to 0.4 of it, and some lie between.", "The hybrid's gaps of these glasses can miss those of real films by about 2 eV either way. Silica's is 9.9 eV against a measured 8.9 (Afanas'ev and Stesmans, 2000)."], "quench_ps": 13.8, "partly_crystallised": false, "density_g_cm3": 3.405, "optical_permittivity_zz": 3.733, "gap_ev": {"r2scan": 4.262, "hse06": 5.325, "dielectric_dependent_pbe0": 6.232, "dielectric_dependent_pbe0_with_vibrations": 5.836}, "cations": {"Mg": {"anions_around": 4.95, "median_bond_angstrom": 2.06}, "Sc": {"anions_around": 5.6, "median_bond_angstrom": 2.094}}, "largest_force_left_ev_angstrom": 0.037, "structure_from_learned_potential": {"lattice_angstrom": [[11.159, 0.0, 0.0], [0.0, 11.159, 0.0], [0.0, 0.0, 11.159]], "sites_fractional": [["O", 0.7033, 0.7922, 0.0384], ["O", 0.4014, 0.4466, 0.8788], ["O", 0.9367, 0.786, 0.8697], ["O", 0.3866, 0.7193, 0.8439], ["Mg", 0.6009, 0.9711, 0.7313], ["O", 0.2054, 0.5236, 0.3189], ["O", 0.937, 0.4098, 0.8278], ["Mg", 0.4256, 0.6941, 0.1733], ["Sc", 0.9289, 0.2272, 0.1874], ["Mg", 0.7749, 0.7083, 0.8785], ["O", 0.0155, 0.5669, 0.6463], ["Mg", 0.7464, 0.9444, 0.1539], ["Sc", 0.9625, 0.9717, 0.2854], ["Sc", 0.4376, 0.9392, 0.2466], ["Mg", 0.2878, 0.5328, 0.4794], ["O", 0.1011, 0.8651, 0.6315], ["Mg", 0.2391, 0.6595, 0.9525], ["Sc", 0.7085, 0.5995, 0.0691], ["Mg", 0.5234, 0.4426, 0.0222], ["Mg", 0.8296, 0.9382, 0.9156], ["O", 0.9523, 0.0149, 0.7991], ["O", 0.8289, 0.0865, 0.2494], ["O", 0.9831, 0.2053, 0.658], ["O", 0.7948, 0.6046, 0.7359], ["Sc", 0.0381, 0.0388, 0.6189], ["Sc", 0.2177, 0.4624, 0.1405], ["O", 0.9478, 0.5374, 0.4017], ["O", 0.7009, 0.1367, 0.466], ["O", 0.5552, 0.6858, 0.6118], ["O", 0.5784, 0.4135, 0.7017], ["O", 0.1613, 0.8305, 0.9943], ["Mg", 0.4163, 0.3608, 0.2925], ["O", 0.2204, 0.7007, 0.4956], ["Sc", 0.0329, 0.3856, 0.6648], ["Sc", 0.0685, 0.4132, 0.371], ["O", 0.5482, 0.5715, 0.1545], ["Sc", 0.9943, 0.7743, 0.0481], ["Sc", 0.2302, 0.8987, 0.4783], ["O", 0.8375, 0.3771, 0.6104], ["O", 0.4509, 0.5071, 0.3984], ["O", 0.1672, 0.3814, 0.5311], ["O", 0.7614, 0.3109, 0.1887], ["O", 0.0472, 0.82, 0.3807], ["O", 0.3462, 0.5464, 0.6512], ["Mg", 0.0378, 0.7197, 0.5483], ["Sc", 0.5501, 0.409, 0.5134], ["O", 0.6934, 0.4986, 0.4455], ["Sc", 0.5987, 0.6017, 0.3277], ["O", 0.351, 0.0659, 0.0953], ["O", 0.9277, 0.2386, 0.999], ["Sc", 0.9036, 0.1882, 0.8283], ["Sc", 0.8542, 0.2191, 0.5187], ["Sc", 0.3525, 0.2863, 0.9581], ["Sc", 0.7198, 0.7498, 0.6405], ["O", 0.1927, 0.2803, 0.041], ["Sc", 0.9923, 0.5952, 0.8256], ["O", 0.5512, 0.2803, 0.3692], ["O", 0.108, 0.5279, 0.9896], ["O", 0.1617, 0.3568, 0.7878], ["O", 0.9272, 0.0366, 0.4833], ["Mg", 0.0675, 0.3559, 0.9424], ["Mg", 0.7644, 0.9705, 0.4467], ["O", 0.7357, 0.2396, 0.8127], ["Mg", 0.8507, 0.5436, 0.5561], ["O", 0.7022, 0.8497, 0.7999], ["O", 0.8515, 0.7231, 0.5209], ["O", 0.3682, 0.219, 0.7948], ["O", 0.4427, 0.9965, 0.4192], ["O", 0.2718, 0.6378, 0.1296], ["O", 0.5236, 0.1058, 0.6672], ["O", 0.0696, 0.104, 0.2287], ["Sc", 0.3121, 0.9334, 0.971], ["O", 0.2775, 0.8595, 0.3013], ["Mg", 0.2492, 0.2308, 0.4817], ["Sc", 0.5483, 0.7999, 0.935], ["Sc", 0.5204, 0.1409, 0.4932], ["Sc", 0.0893, 0.8749, 0.8175], ["O", 0.385, 0.3867, 0.1224], ["O", 0.3597, 0.871, 0.6093], ["Mg", 0.807, 0.4312, 0.3208], ["Sc", 0.3156, 0.3711, 0.708], ["O", 0.7217, 0.0569, 0.9936], ["Mg", 0.6789, 0.1809, 0.2827], ["O", 0.1489, 0.694, 0.7996], ["Mg", 0.3453, 0.0582, 0.7101], ["O", 0.7733, 0.592, 0.2392], ["O", 0.586, 0.038, 0.2009], ["O", 0.5377, 0.2452, 0.9775], ["Mg", 0.553, 0.2431, 0.7815], ["Sc", 0.4992, 0.8285, 0.5014], ["O", 0.6964, 0.4384, 0.9706], ["Mg", 0.9694, 0.5307, 0.1125], ["O", 0.4865, 0.9693, 0.8809], ["O", 0.5114, 0.7645, 0.3255], ["Sc", 0.5488, 0.0736, 0.0245], ["O", 0.4417, 0.8399, 0.0806], ["O", 0.2079, 0.0736, 0.5498], ["Sc", 0.4937, 0.573, 0.769], ["O", 0.8009, 0.8624, 0.3111], ["Sc", 0.2205, 0.1682, 0.1766], ["O", 0.6058, 0.633, 0.8985], ["O", 0.2309, 0.9874, 0.8235], ["O", 0.9226, 0.2953, 0.3763], ["Sc", 0.2826, 0.7177, 0.6831], ["Sc", 0.1745, 0.707, 0.2916], ["Mg", 0.7347, 0.2694, 0.0091], ["O", 0.6496, 0.9031, 0.5625], ["O", 0.8775, 0.6142, 0.9947], ["O", 0.4018, 0.2885, 0.553], ["Sc", 0.8884, 0.7081, 0.3362], ["O", 0.921, 0.9182, 0.0987], ["O", 0.0375, 0.3931, 0.19], ["O", 0.2635, 0.2696, 0.3134], ["O", 0.0174, 0.6775, 0.1979], ["Sc", 0.7553, 0.4253, 0.7836]]}, "structure_after_r2scan": {"lattice_angstrom": [[11.174, -0.159, 0.126], [-0.159, 11.473, -0.305], [0.126, -0.305, 10.945]], "sites_fractional": [["O", 0.709, 0.7982, 0.0367], ["O", 0.4033, 0.4482, 0.8776], ["O", 0.9428, 0.7741, 0.8643], ["O", 0.3878, 0.7246, 0.8531], ["Mg", 0.6317, 0.98, 0.7485], ["O", 0.2002, 0.5222, 0.3138], ["O", 0.9367, 0.425, 0.8361], ["Mg", 0.4241, 0.7178, 0.1981], ["Sc", 0.9208, 0.2242, 0.1827], ["Mg", 0.775, 0.6955, 0.8703], ["O", 0.0057, 0.5574, 0.6532], ["Mg", 0.749, 0.9275, 0.1672], ["Sc", 0.9653, 0.981, 0.292], ["Sc", 0.4307, 0.9624, 0.2388], ["Mg", 0.2798, 0.5253, 0.4781], ["O", 0.0909, 0.8736, 0.6267], ["Mg", 0.244, 0.6635, 0.9515], ["Sc", 0.7106, 0.6166, 0.0807], ["Mg", 0.5109, 0.4957, 0.0172], ["Mg", 0.8368, 0.9175, 0.9135], ["O", 0.9573, 0.0026, 0.7999], ["O", 0.8248, 0.0829, 0.2458], ["O", 0.9599, 0.1993, 0.67], ["O", 0.7531, 0.5957, 0.7204], ["Sc", 0.0299, 0.0414, 0.6177], ["Sc", 0.2244, 0.4686, 0.1343], ["O", 0.9414, 0.5375, 0.3968], ["O", 0.6972, 0.1378, 0.4665], ["O", 0.5306, 0.6996, 0.6196], ["O", 0.5745, 0.4064, 0.6971], ["O", 0.162, 0.8209, 0.9967], ["Mg", 0.4223, 0.3526, 0.284], ["O", 0.2158, 0.6935, 0.501], ["Sc", 0.025, 0.3782, 0.6659], ["Sc", 0.0577, 0.416, 0.3632], ["O", 0.5455, 0.5982, 0.1624], ["Sc", 0.9932, 0.7743, 0.0515], ["Sc", 0.2175, 0.8957, 0.4824], ["O", 0.8379, 0.3762, 0.608], ["O", 0.4455, 0.4972, 0.3963], ["O", 0.1512, 0.3752, 0.5172], ["O", 0.7552, 0.3064, 0.1893], ["O", 0.0618, 0.835, 0.3692], ["O", 0.3532, 0.5346, 0.6491], ["Mg", 0.0461, 0.7073, 0.5798], ["Sc", 0.5412, 0.4059, 0.5091], ["O", 0.6862, 0.4996, 0.4529], ["Sc", 0.5924, 0.602, 0.3381], ["O", 0.3447, 0.0559, 0.1081], ["O", 0.9244, 0.2357, 0.9932], ["Sc", 0.8719, 0.1584, 0.8397], ["Sc", 0.8519, 0.2178, 0.5149], ["Sc", 0.3718, 0.2935, 0.9657], ["Sc", 0.7093, 0.7456, 0.6325], ["O", 0.2034, 0.2868, 0.0344], ["Sc", 0.0118, 0.5924, 0.8351], ["O", 0.55, 0.2754, 0.37], ["O", 0.1159, 0.5316, 0.9821], ["O", 0.1575, 0.3506, 0.7784], ["O", 0.9209, 0.0427, 0.4776], ["Mg", 0.067, 0.3475, 0.938], ["Mg", 0.7588, 0.9755, 0.4485], ["O", 0.7299, 0.2587, 0.8199], ["Mg", 0.8462, 0.5412, 0.5583], ["O", 0.7008, 0.8314, 0.799], ["O", 0.8627, 0.7201, 0.5312], ["O", 0.3746, 0.2188, 0.7994], ["O", 0.458, 0.0036, 0.4179], ["O", 0.2806, 0.6402, 0.13], ["O", 0.5379, 0.0991, 0.676], ["O", 0.0613, 0.1133, 0.223], ["Sc", 0.3139, 0.9198, 0.9766], ["O", 0.3039, 0.8393, 0.3062], ["Mg", 0.2399, 0.2274, 0.4737], ["Sc", 0.5491, 0.797, 0.9327], ["Sc", 0.5175, 0.1467, 0.504], ["Sc", 0.0933, 0.8752, 0.8129], ["O", 0.3952, 0.4038, 0.1213], ["O", 0.3517, 0.8799, 0.6127], ["Mg", 0.7995, 0.4343, 0.3204], ["Sc", 0.3206, 0.3657, 0.7157], ["O", 0.7246, 0.0492, 0.9138], ["Mg", 0.6773, 0.1766, 0.2827], ["O", 0.1598, 0.6993, 0.7797], ["Mg", 0.3737, 0.0436, 0.7429], ["O", 0.7695, 0.5974, 0.2492], ["O", 0.5965, 0.0348, 0.1833], ["O", 0.5443, 0.2321, 0.983], ["Mg", 0.5574, 0.2455, 0.7812], ["Sc", 0.4991, 0.8488, 0.5053], ["O", 0.6876, 0.4579, 0.9809], ["Mg", 0.9726, 0.5313, 0.1062], ["O", 0.4848, 0.9633, 0.8764], ["O", 0.5298, 0.7616, 0.3477], ["Sc", 0.5664, 0.0682, 0.0085], ["O", 0.4494, 0.846, 0.087], ["O", 0.1854, 0.0695, 0.521], ["Sc", 0.5074, 0.5677, 0.7577], ["O", 0.8108, 0.8619, 0.3174], ["Sc", 0.2133, 0.17, 0.1636], ["O", 0.5927, 0.6313, 0.9108], ["O", 0.2364, 0.9841, 0.8379], ["O", 0.9144, 0.2974, 0.3698], ["Sc", 0.3122, 0.7148, 0.6784], ["Sc", 0.1778, 0.7032, 0.2921], ["Mg", 0.7185, 0.3013, 0.0135], ["O", 0.6589, 0.9034, 0.5714], ["O", 0.8797, 0.6186, 0.9963], ["O", 0.3928, 0.2792, 0.5556], ["Sc", 0.8958, 0.7119, 0.346], ["O", 0.9196, 0.919, 0.0917], ["O", 0.0336, 0.3932, 0.1757], ["O", 0.2745, 0.2596, 0.3035], ["O", 0.0192, 0.6763, 0.1978], ["Sc", 0.7611, 0.4249, 0.7806]]}, "run_times": ["r²SCAN and HSE06 on the channel's crystal in our DFT code (8 atoms): 296 s on 16 vCPUs (Intel Xeon).", "melt, quench and vibrations of the glass with PET-MAD, 6 runs (115 atoms): 2,374 to 2,617 s each on 4 vCPUs (AMD EPYC).", "r²SCAN relaxation of the glass in our DFT code, 6 runs (115 atoms): 91 to 563 s each on 16 vCPUs (AMD EPYC, Intel Xeon).", "levels of the glass in our DFT code, once with HSE06 and twice with dielectric-dependent PBE0, 6 runs (115 atoms): 310 to 725 s each on 16 vCPUs (AMD EPYC, Intel Xeon).", "melt and quench of the insulator on the channel with PET-MAD, 10 runs (284 atoms): 1,223 to 1,966 s each on 16 vCPUs (AMD EPYC).", "r²SCAN relaxation of the stack in our DFT code, 10 runs (284 atoms): 447 to 1,170 s each on 16 vCPUs (AMD EPYC, Intel Xeon)."]}